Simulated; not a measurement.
{"formula": "K2AgAuO4", "space_group": "Amm2", "property": "Bader charges", "method": {"name": "r²SCAN, with Bader's analysis of the density", "program": "our DFT code", "known_error": "In our tests on over 100 crystals, our DFT code's and VASP's mean charges of an element differed by 0.01 e in the median, and by about 0.3 e at most, in perchlorates, where our DFT code's match a calculation with all the electrons."}, "notes": ["A Bader charge is not an oxidation state: in a salt it's usually smaller, and in an alloy it also counts how the atoms share the space.", "Our own script averages the atoms' charges, and gives any maximum of the density on a bond between two like atoms of a non-metal or metalloid to those atoms.", "The values leave out spin–orbit coupling.", "The remaining notes are on the crystal's structure and ground state.", "r²SCAN puts Cu's and Ag's filled d levels too high, so such a compound's gap is typically 0.8 to 1.5 eV too narrow, and can close."], "structure": {"cell": {"a": 5.957, "b": 4.199, "c": 12.068}, "sites": [["K", "2a", 0, 0, 0], ["K", "2b", 0.5, 0, 0.4152], ["Ag", "2a", 0, 0, 0.7109], ["Au", "2b", 0.5, 0, 0.7051], ["O", "4c", 0.2428, 0, 0.597], ["O", "4c", 0.2544, 0, 0.8192]], "relaxed_in": "r²SCAN", "starting_structure": "a calculated one from the Open Quantum Materials Database"}, "values": {"mean_charges_e": {"K": 0.86, "Ag": 1.11, "Au": 1.07, "O": -0.98}, "mean_basin_volumes_Å3": {"K": 20.0, "Ag": 19.4, "Au": 22.3, "O": 16.5}}, "ground_state": {"method": "r²SCAN", "program": "our DFT code", "energy_above_hull_meV_per_atom": 12, "magnetic_order": "none"}, "notes_on_the_results": {"notes": ["The basins leave out 2% of the cell, where the density is under 0.001 electrons per bohr³."]}, "run_times": {"this_property": ["Our DFT code, r²SCAN single point with Bader charges (8 atoms, 270 k-points): 12 s on 4 vCPUs (AMD EPYC)."]}}